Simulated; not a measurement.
{"formula": "Mn2(SO4)3", "space_group": "R-3", "property": "orbital make-up of the electronic states", "method": {"name": "r²SCAN+U (U = 1.7 eV on Mn), with Löwdin's projections of the states", "program": "our DFT code", "known_error": "In our tests on eleven compounds of Cr to Ni, VASP's U, which acts on other orbitals than our DFT code's, gave the d states 1 to 9 points more of the valence edge, in one made the lowest empty state another band's, and moved the d states' centre up by up to 0.4 eV and the anion's p down by up to 0.6 in the five where those were compared, while another choice of orbitals often changes a share by 10 to 60% of itself."}, "notes": ["Our DFT code projects the states on free atoms' orbitals, made orthogonal by Löwdin's method, and our own script averages over energy, so counts and shares are approximate.", "A shell's centre is the mean energy of the middle 80% of its filled states, over all its element's atoms, and its marks are the means around their 10% and 90% points. Its count includes its share of the bonds, so a formally empty shell has one too.", "What a shell has below the lowest energy that is counted, as in the 2s bands of N, O and F, is left out, so its count can be short.", "Energies are from the valence-band top, and states are counted down to −12 eV. A shell may have gaps between its marks, so its centre is a mean and needn't be a level. Weight in a distant band can pull a mark far out, and the centre too.", "The U lowers the filled states of the shell that it acts on and raises the empty ones, so these figures depend on its size.", "The shares of the highest filled and the lowest empty state are means over any states that are degenerate with them. Those within 0.3 eV can differ, since a flatter band nearby can outweigh that state.", "The rest of the states lies in shells that aren't named, such as most elements' outer s, or in no orbital, as between the atoms. Most metals' empty p shells aren't projected on, so their neighbours' counts and shares take in part of that weight.", "The remaining notes are on the crystal's structure and ground state.", "In our tests on oxides of divalent Mn or Ni, the gap in r²SCAN with a U was mostly too narrow, by up to 1.8 eV.", "r²SCAN+U can choose the wrong magnetic order, or give one to a crystal that really has none."], "caution": "The crystal's structure or ground state is in some doubt; see the notes after the results.", "structure": {"cell": {"a": 8.08, "c": 23.14}, "sites": [["Mn", "6c", 0, 0, 0.1441], ["Mn", "6c", 0, 0, 0.3409], ["S", "18f", 0.0157, 0.303, 0.2535], ["O", "18f", 0.0481, 0.2323, 0.1995], ["O", "18f", 0.052, 0.8255, 0.0853], ["O", "18f", 0.0848, 0.8605, 0.7036], ["O", "18f", 0.0971, 0.8745, 0.3899]], "relaxed_in": "r²SCAN+U (U = 1.7 eV on Mn)", "starting_structure": "a calculated one from the Alexandria database"}, "values": {"filled_shells": {"Mn 3d": {"electrons_per_atom": 5.0, "centre_eV": -3.28, "lower_mark_eV": -7.1, "upper_mark_eV": -0.4}, "S 3p": {"electrons_per_atom": 1.2, "centre_eV": -7.09, "lower_mark_eV": -8.5, "upper_mark_eV": -3.7}, "O 2p": {"electrons_per_atom": 4.9, "centre_eV": -3.91, "lower_mark_eV": -8.2, "upper_mark_eV": -1.3}}, "shares_within_0.3_eV_of_the_valence_band_top_percent": {"Mn 3d": 58, "O 2p": 36, "S 3p": 1, "the rest": 5}, "shares_within_0.3_eV_of_the_conduction_band_bottom_percent": {"Mn 3d": 48, "O 2p": 43, "S 3p": 1, "the rest": 7}, "shares_of_the_highest_filled_state_percent": {"Mn 3d": 57, "O 2p": 37, "S 3p": 1, "the rest": 5}, "shares_of_the_lowest_empty_state_percent": {"Mn 3d": 48, "O 2p": 43, "S 3p": 1, "the rest": 8}}, "ground_state": {"method": "r²SCAN+U", "program": "our DFT code", "energy_above_hull_meV_per_atom": 14, "magnetic_order": "antiferromagnetic"}, "notes_on_the_results": {"notes": ["The remaining notes are on the crystal's structure and ground state.", "The crystal lies 14 meV per atom above another structure of this formula, one from the Materials Project in space group P2_1/c."]}, "run_times": {"this_property": ["Our DFT code, r²SCAN+U single point with density of states (34 atoms, 5×5×5 k-mesh, 9×9×9 k-mesh for the density of states, spin-polarised): 5.0 min on 16 vCPUs (AMD EPYC)."]}}